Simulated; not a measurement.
{"formula": "GeNTe", "space_group": "C2/m", "property": "lattice thermal conductivity", "of": {"temperature_K": 300}, "method": {"name": "harmonic phonons by finite displacements in r²SCAN+rVV10", "program": "Our DFT code for the forces and phonopy 4.13 for the interpolation, with our own scripts for the force constants and sums", "known_error": "In our tests of r²SCAN, 11 of 136 crystals with a measured structure had an imaginary mode, and in 7 crystals whose lowest mode was at 20i to 73i cm⁻¹, VASP's lay within 9 cm⁻¹ of it."}, "notes": ["The values leave out spin–orbit coupling."], "caution": "Some of these results are doubtful; see the notes after them.", "values": {"conductivity_W_per_m_K": null}, "structure": {"cell": {"a": 5.959, "b": 5.957, "c": 9.375, "beta": 102.46}, "sites": [["Ge", "4i", 0.2071, 0, 0.3731], ["N", "4i", 0.0927, 0, 0.0229], ["Te", "4i", 0.3069, 0, 0.6674]], "relaxed_in": "r²SCAN+rVV10", "starting_structure": "a calculated one from the Alexandria database"}, "ground_state": {"method": "r²SCAN+rVV10", "program": "our DFT code", "energy_above_hull_meV_per_atom": 170, "magnetic_order": "none"}, "notes_on_the_results": {"notes": ["No conductivity was calculated, since the Boltzmann equation needs every phonon to be real.", "There are imaginary modes at 4 of the 6 wavevectors that were calculated. The lowest calculated mode is 87i cm⁻¹ at Γ. It has 64% of its kinetic energy on Ge and 35% on Te, and moves the atoms mostly along b. Ge moves furthest. So the crystal would distort at 0 K, unless zero-point motion prevents it. Heat can make such a structure stable, which harmonic phonons can't show.", "The remaining notes are on the crystal's structure and ground state.", "In r²SCAN+rVV10, a gap as narrow as this crystal's is often half the real one, or less."]}, "run_times": {"this_property": ["Our DFT code, r²SCAN+rVV10 single point (6 atoms, 384 k-points): 19 s on 4 vCPUs (AMD EPYC).", "Our DFT code, r²SCAN+rVV10 single point, 48 runs: from 9 s (6 atoms, 384 k-points) to 23 s (12 atoms, 192 k-points) on 16 vCPUs, summing to 14 min.", "Our DFT code, r²SCAN DFPT permittivity and Born charges with their ground state (6 atoms, 243 k-points, 2,916-point k-mesh for the density and further k-points of its own for the field's response): 3.1 min on 16 vCPUs (AMD EPYC).", "phonopy, phonon spectrum and thermal properties from given force constants (6 atoms): 2 s on 4 vCPUs (AMD EPYC).", "phonopy, phonon density of states from given force constants (6 atoms): 2 s on 4 vCPUs (AMD EPYC).", "Together these used 4.6 vCPU-hours."]}}